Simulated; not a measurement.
{"formula": "PbNiOsO6", "space_group": "P312", "property": "magnetic ground state among collinear orders", "method": {"name": "r²SCAN+U (U = 2.4 eV on Ni)", "program": "dft", "known_error": "On oxides and halides with a U in our tests, it told rightly whether a magnet has a net moment or is an antiferromagnet in 158 of 184, missed measured ordered moments by 0.3 μB on average, and gave an order to 10 of 11 that really have none. Its competing phases and elements may have used any of our builds. Put on one zero, their energies agreed within 0.13 meV per atom in nine of ten, but about one magnetic run in fifty ended in another state."}, "notes": ["The moments are spins alone, and a site's is that within a sphere whose radius is about 0.4 of its atom's shortest bond.", "The values with spin–orbit coupling rest on a further run, with no atom moved and the spins started along c. All the others leave it out.", "The polarisation is averaged over about 0.1 eV.", "Moments that are too large can reverse the polarisation's sign, as they do in iron."], "caution": "Some of these results are doubtful; see the notes after them.", "values": {"magnetic_order": "ferromagnetic", "kind_of_order_is_decided_in_this_method": false, "net_moment_μB_per_formula_unit": 2.01, "magnetisation_T": 0.2, "site_moments_μB": {"Ni": 1.62, "Os": 0.03, "O": 0.04}, "spin_polarisation_at_fermi_level_percent": 51, "with_spin_orbit": {"sizes_of_spin_moments_μB": {"Ni": 1.62}, "net_spin_moment_μB_per_formula_unit": 1.99}, "without_it_on_the_same_k_points": {"sizes_of_spin_moments_μB": {"Ni": 1.62}, "net_spin_moment_μB_per_formula_unit": 2.0}, "list_of_orders": [{"order": "parallel spins", "energy_meV_per_magnetic_atom": 0}, {"order": "spins opposed in all of the Ni–Ni pairs at 5.01 Å and none at 5.21 Å", "energy_meV_per_magnetic_atom": 0.4}, {"order": "spins opposed in none of the Ni–Ni pairs at 5.01 Å and 2/3 at 5.21 Å", "energy_meV_per_magnetic_atom": 0.6}, {"order": "spins opposed in half of the Ni–Ni pairs at 5.01 Å and 2/3 at 5.21 Å", "energy_meV_per_magnetic_atom": 1.2}]}, "structure": {"cell": {"a": 5.206, "c": 5.011}, "sites": [["Pb", "1a", 0, 0, 0], ["Ni", "1d", "1/3", "2/3", 0.5], ["Os", "1f", "2/3", "1/3", 0.5], ["O", "6l", 0.3931, 0.0222, 0.7109]], "relaxed_in": "r²SCAN+U (U = 2.4 eV on Ni)", "starting_structure": "a calculated one from the Alexandria database"}, "ground_state": {"method": "r²SCAN+U", "program": "dft", "energy_above_hull_meV_per_atom": 34}, "notes_on_the_results": {"notes": ["By their coarse meshes of k-points, the list's energies can be several meV off.", "The magnetic order is undecided, since the lowest states are too close to rank with confidence. One of them has opposed spins and no net moment, and the values are for another.", "No state is clearly lower than this one, of those found from ten collinear starts. The list's distances and energies, per Ni, are from rougher runs with fewer k-points, on the structure relaxed from parallel spins. With the full k-points, and relaxed only where that promised a gain, the best other state lies 0.2 meV per Ni lower. That is so slight that parallel spins are shown by convention. The list leaves out further states, from +1.9 up.", "The electrons with a U may settle in several states, and this is the lowest that a search found in this cell.", "The crystal comes out as a metal with its U, which suits insulators: a U favours moments, and an order of charges or orbitals that would open a gap can be missed.", "Spin–orbit coupling takes the ground state's density of states at the Fermi level from 0.08 to 0.11 per eV per atom."]}}